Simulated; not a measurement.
{"material": "amorphous SiO₂/largely crystalline HfO₂ with an oxide layer of 75% P and 25% Ta", "family": "dipole layers between amorphous silica and largely crystalline hafnia", "design": {"dopant": "Ta", "codopant": "P", "share": 75}, "added_cations_1e14_per_cm2": {"P": 5.44, "Ta": 1.81}, "method": "Learned potentials made this structure. NEP89 quenched the two films, and PET-MAD relaxed them, and then, with every mass set to 25 u, melted the middle of the stack at 5000 K, held it at 3200 K for 4.5 ps, cooled it to 1400 K in 9 ps and then to 100 K, and relaxed it. r²SCAN at 500 eV (PAW, Γ point, dipole correction) then relaxed it for up to 12 steps, towards 0.12 eV/Å. Atoms tagged 0 stayed where the potentials put them, and those tagged 2 moved as one body. The undoped stacks' and crystalline oxides' values were calculated beforehand in the DFT code, with the same PAW files. A threshold shift is the vacuum step of a blank, which is the same stack with a layer of HfO₂, less this stack's. In trials with P alone, no chain of bonds joined the silica to the hafnia in 3 of 16 cells. The shift of such a cell is that of two separate faces with the oxide between them, and not of a bonded gate stack.", "check_against_measurements": "This method missed its check: for six elements, differences between mean shifts were 0.32 V off, where 0.25 was allowed and predicting no change gives 0.44. That supports a large change's direction, and not its size. The other quantities are unchecked.", "limits": "There is no silicon channel, gate metal or fixed charge, and the layer was put at the interface by hand. The potentials have no explicit long-range electrostatics. PET-MAD's energies favour large dipoles more than r²SCAN's do, so it probably exaggerates differences between layers. The slab's free faces can set its gap. The melt's height is fixed by an assumed volume for each oxide, which the added thickness mostly repeats.", "note": "This is one small glass. Its step scatters from glass to glass by 0.6 to 1.2 V, depending on the layer, so only the mean of many is a prediction. A state's shares are as the DFT code divides it among the atoms, and another division would give other shares.", "zero_of_the_shifts": "The blank only adds HfO₂ to HfO₂, which should shift nothing, yet its vacuum step lies 0.26 ± 0.05 V from that of the stack with no layer, for an unknown cause. So the zero of these shifts is unsure by about that much, and those from the blank were mostly more negative than the measured ones.", "r2SCAN": {"vacuum_step_hafnia_less_silica_eV": -0.362, "slab_gap_eV": 4.057, "highest_filled_state_shares": {"Si": 0.0, "O": 0.95, "Hf": 0.05, "P": 0.0, "Ta": 0.0}, "lowest_empty_state_shares": {"Si": 0.0, "O": 0.39, "Hf": 0.6, "P": 0.0, "Ta": 0.01}, "threshold_shift_V": -1.78, "largest_force_left_eV_per_angstrom": 0.082, "dopants": {"P": {"effective_coordination_number": 3.91, "oxygen_bond_angstrom": 1.534, "share_of_its_oxygens_on_Si": 0.27, "share_of_its_oxygens_on_Hf": 0.5}, "Ta": {"effective_coordination_number": 5.84, "oxygen_bond_angstrom": 2.005, "share_of_its_oxygens_on_Si": 0.18, "share_of_its_oxygens_on_Hf": 0.45}}, "Si_O_Si_bridges": 44, "oxygens_on_one_Si": 8, "O_O_bonds": 0}, "structure_from_the_learned_potentials": {"cell_angstrom": [10.5, 10.5, 30.0], "elements": "Si Si O O O Si O Si Si O O Si O O Si O O O O O O Si O O Si Si Si Si O O O Si O O O O Si O Si O O O O O Si O O O Si O O Si O Si O O Si O O O Si O Si O O O O O Si O Si O Hf O Hf O O O O O O O O O Hf Hf Hf Hf O O O O O O O Hf Hf Hf O O O O O Hf Hf O O O O Hf O Hf O O O Hf O Hf Hf O Hf O O Hf O O O O Hf Hf Hf O Hf O O O O O Hf O Hf O O O O P O O O O O O P O Ta O Ta O O O P O O O O O P O O P O P", "tags": "1101001110111000010010110100001001100010000000110111110001011111001110111111111111212121212221121122212222212222121221221212122121211121211112221111111111111111111111111111", "positions_angstrom": [[1.05, 4.872, 10.84], [5.744, 7.536, 9.411], [6.332, 1.3, 5.085], [3.029, 6.959, 12.6], [5.314, 8.679, 8.292], [4.929, 1.329, 5.939], [5.253, 1.942, 10.982], [8.448, 4.194, 10.429], [1.386, 0.999, 12.429], [9.841, 3.925, 6.812], [5.646, 6.095, 12.524], [6.812, 1.666, 11.417], [1.898, 3.518, 11.031], [1.359, 10.039, 5.332], [8.41, 9.022, 7.279], [3.289, 8.158, 5.512], [5.456, 6.79, 6.308], [7.956, 6.554, 13.892], [3.045, 9.826, 7.525], [9.927, 9.384, 6.85], [4.49, 6.597, 9.898], [8.284, 3.799, 7.274], [2.891, 1.749, 9.557], [4.859, 8.063, 13.991], [10.483, 0.13, 5.977], [9.972, 9.056, 12.796], [7.74, 1.018, 5.859], [6.879, 6.454, 7.003], [4.402, 2.863, 6.019], [0.426, 1.409, 6.847], [0.641, 1.356, 11.017], [3.821, 6.833, 6.291], [3.861, 0.31, 5.248], [2.98, 0.854, 12.04], [0.367, 2.66, 16.047], [8.003, 7.577, 6.674], [0.567, 2.962, 7.238], [3.082, 6.84, 7.769], [1.465, 2.34, 10.023], [7.867, 2.301, 6.846], [8.279, 9.181, 8.871], [9.19, 0.723, 5.106], [6.716, 6.516, 8.622], [3.444, 5.372, 5.665], [4.472, 10.071, 8.298], [1.948, 3.514, 6.664], [7.789, 5.343, 11.375], [4.329, 10.264, 9.908], [2.856, 9.693, 5.894], [8.995, 9.093, 14.056], [0.952, 5.413, 12.335], [3.387, 5.826, 8.966], [6.598, 8.235, 10.609], [7.177, 5.603, 12.872], [8.104, 3.951, 8.866], [0.556, 2.949, 8.856], [3.469, 4.04, 6.614], [0.569, 10.239, 12.929], [7.447, 10.14, 6.641], [7.287, 0.259, 10.805], [4.422, 6.648, 13.356], [10.017, 4.604, 10.438], [1.521, 6.655, 13.125], [0.462, 7.793, 12.94], [3.98, 4.497, 8.119], [5.157, 0.792, 7.472], [1.979, 5.695, 9.786], [7.918, 2.785, 11.061], [3.89, 1.106, 10.688], [7.414, 4.981, 6.578], [7.848, 9.285, 10.434], [9.121, 8.994, 11.408], [6.306, 3.88, 19.602], [9.403, 4.507, 17.777], [4.172, 9.048, 20.524], [4.279, 3.838, 19.857], [6.022, 8.038, 21.185], [1.68, 6.142, 14.69], [2.888, 5.479, 16.778], [7.483, 5.602, 19.01], [7.914, 2.543, 19.229], [2.888, 1.327, 18.793], [2.384, 9.519, 24.906], [7.773, 1.678, 16.889], [2.382, 2.835, 23.381], [3.922, 1.713, 20.586], [5.882, 8.084, 23.386], [7.617, 6.787, 20.834], [4.132, 6.681, 22.9], [9.805, 5.457, 20.667], [9.384, 9.516, 24.911], [7.632, 9.203, 23.094], [2.382, 1.459, 24.853], [2.233, 2.713, 21.301], [5.294, 0.194, 20.466], [4.134, 0.17, 24.478], [7.944, 1.404, 20.848], [9.58, 2.289, 17.696], [2.383, 6.71, 24.856], [0.633, 9.203, 23.091], [0.636, 6.682, 22.9], [6.072, 5.35, 21.015], [0.632, 3.953, 23.088], [5.883, 2.836, 23.381], [7.634, 0.169, 24.479], [2.38, 4.268, 24.907], [7.631, 6.683, 22.9], [4.127, 6.85, 19.444], [4.132, 1.432, 22.897], [7.633, 5.419, 24.48], [0.635, 1.431, 22.895], [9.383, 2.835, 23.38], [9.276, 2.849, 21.384], [5.884, 4.264, 24.91], [2.677, 10.496, 20.872], [4.132, 5.419, 24.482], [7.634, 1.431, 22.896], [3.097, 7.414, 17.807], [0.634, 5.419, 24.478], [9.383, 6.706, 24.854], [0.49, 3.86, 20.787], [4.133, 3.953, 23.093], [5.278, 1.236, 17.238], [9.383, 8.085, 23.385], [9.504, 0.326, 20.611], [4.136, 9.206, 23.089], [9.383, 1.455, 24.849], [6.031, 2.563, 21.174], [2.384, 8.086, 23.384], [0.867, 0.511, 19.896], [0.634, 0.17, 24.477], [2.495, 7.861, 21.275], [3.922, 5.593, 20.918], [0.522, 9.035, 19.553], [5.882, 9.513, 24.915], [0.019, 0.396, 17.921], [9.384, 4.266, 24.908], [3.938, 9.2, 18.528], [3.425, 0.236, 17.229], [10.346, 7.508, 16.031], [0.603, 7.094, 20.526], [5.884, 1.453, 24.848], [7.634, 3.953, 23.091], [5.88, 6.704, 24.856], [1.292, 7.034, 18.5], [2.761, 5.229, 15.323], [6.117, 3.539, 17.534], [8.008, 6.273, 16.635], [2.4, 3.745, 15.004], [1.237, 2.082, 13.683], [4.474, 9.846, 15.632], [6.833, 4.104, 13.505], [8.649, 5.82, 17.949], [6.147, 2.517, 15.241], [8.566, 7.868, 15.485], [8.644, 2.602, 14.466], [0.086, 8.715, 17.642], [9.272, 7.88, 21.29], [1.922, 5.344, 20.708], [0.335, 2.549, 19.262], [7.243, 2.722, 14.087], [4.051, 5.468, 14.486], [2.507, 1.372, 15.731], [6.67, 8.583, 15.6], [8.818, 9.124, 16.948], [6.749, 1.638, 13.057], [5.171, 8.526, 15.46], [9.333, 7.064, 18.602], [4.567, 7.456, 16.358], [1.557, 2.391, 15.176], [1.924, 9.125, 17.006], [6.347, 2.217, 16.804]]}, "structure_after_r2SCAN": {"cell_angstrom": [10.5, 10.5, 30.0], "elements": "Si Si O O O Si O Si Si O O Si O O Si O O O O O O Si O O Si Si Si Si O O O Si O O O O Si O Si O O O O O Si O O O Si O O Si O Si O O Si O O O Si O Si O O O O O Si O Si O Hf O Hf O O O O O O O O O Hf Hf Hf Hf O O O O O O O Hf Hf Hf O O O O O Hf Hf O O O O Hf O Hf O O O Hf O Hf Hf O Hf O O Hf O O O O Hf Hf Hf O Hf O O O O O Hf O Hf O O O O P O O O O O O P O Ta O Ta O O O P O O O O O P O O P O P", "tags": "1101001110111000010010110100001001100010000000110111110001011111001110111111111111212121212221121122212222212222121221221212122121211121211112221111111111111111111111111111", "positions_angstrom": [[1.045, 4.865, 10.847], [5.746, 7.538, 9.413], [6.332, 1.3, 5.085], [2.991, 6.955, 12.548], [5.314, 8.679, 8.292], [4.929, 1.329, 5.939], [5.282, 1.933, 11.008], [8.453, 4.187, 10.422], [1.382, 0.988, 12.399], [9.841, 3.925, 6.812], [5.6, 6.1, 12.429], [6.847, 1.655, 11.425], [1.886, 3.51, 11.036], [1.359, 10.039, 5.332], [8.41, 9.022, 7.279], [3.289, 8.158, 5.512], [5.456, 6.79, 6.308], [7.898, 6.542, 13.815], [3.045, 9.826, 7.525], [9.927, 9.384, 6.85], [4.489, 6.602, 9.889], [8.284, 3.799, 7.274], [2.934, 1.794, 9.555], [4.828, 8.071, 13.91], [10.483, 0.13, 5.977], [9.972, 9.048, 12.766], [7.74, 1.018, 5.859], [6.879, 6.454, 7.003], [4.402, 2.863, 6.019], [0.426, 1.409, 6.847], [0.663, 1.327, 10.971], [3.821, 6.833, 6.291], [3.861, 0.31, 5.248], [2.983, 0.856, 12.027], [0.35, 2.697, 15.98], [8.003, 7.577, 6.674], [0.567, 2.962, 7.238], [3.082, 6.84, 7.769], [1.484, 2.339, 10.011], [7.867, 2.301, 6.846], [8.279, 9.181, 8.871], [9.19, 0.723, 5.106], [6.716, 6.516, 8.622], [3.444, 5.372, 5.665], [4.472, 10.071, 8.298], [1.948, 3.514, 6.664], [7.762, 5.338, 11.328], [4.325, 10.276, 9.901], [2.856, 9.693, 5.894], [8.947, 9.099, 13.977], [0.938, 5.386, 12.345], [3.386, 5.826, 8.969], [6.604, 8.233, 10.608], [7.114, 5.594, 12.806], [8.104, 3.951, 8.866], [0.556, 2.949, 8.856], [3.469, 4.04, 6.614], [0.584, 10.216, 12.898], [7.447, 10.14, 6.641], [7.305, 0.25, 10.804], [4.394, 6.651, 13.289], [10.016, 4.61, 10.43], [1.503, 6.643, 13.116], [0.439, 7.77, 12.917], [3.98, 4.497, 8.119], [5.157, 0.792, 7.472], [1.982, 5.681, 9.787], [7.946, 2.772, 11.047], [3.91, 1.119, 10.694], [7.414, 4.981, 6.578], [7.858, 9.277, 10.434], [9.16, 8.982, 11.353], [6.2, 3.844, 19.5], [9.28, 4.473, 17.632], [4.049, 8.999, 20.44], [4.175, 3.787, 19.736], [5.898, 7.98, 21.085], [1.699, 6.141, 14.676], [2.92, 5.411, 16.723], [7.388, 5.576, 18.9], [7.815, 2.519, 19.122], [2.756, 1.286, 18.683], [2.263, 9.429, 24.794], [7.654, 1.622, 16.815], [2.26, 2.745, 23.268], [3.809, 1.664, 20.479], [5.76, 7.994, 23.274], [7.494, 6.75, 20.731], [4.011, 6.591, 22.788], [9.709, 5.398, 20.528], [9.262, 9.425, 24.799], [7.51, 9.113, 22.981], [2.26, 1.369, 24.741], [2.114, 2.649, 21.185], [5.164, 0.143, 20.366], [4.013, 0.08, 24.366], [7.823, 1.354, 20.731], [9.478, 2.285, 17.584], [2.261, 6.619, 24.744], [0.511, 9.112, 22.978], [0.514, 6.592, 22.787], [5.96, 5.295, 20.908], [0.511, 3.862, 22.976], [5.761, 2.746, 23.269], [7.512, 0.078, 24.367], [2.258, 4.178, 24.795], [7.509, 6.593, 22.788], [4.034, 6.799, 19.347], [4.01, 1.342, 22.785], [7.511, 5.329, 24.367], [0.513, 1.341, 22.783], [9.261, 2.745, 23.268], [9.163, 2.784, 21.274], [5.762, 4.174, 24.798], [2.56, 10.448, 20.751], [4.011, 5.329, 24.369], [7.512, 1.341, 22.784], [3.045, 7.37, 17.715], [0.512, 5.328, 24.366], [9.261, 6.616, 24.741], [0.375, 3.805, 20.694], [4.011, 3.863, 22.98], [5.151, 1.256, 17.168], [9.261, 7.995, 23.272], [9.377, 0.288, 20.453], [4.014, 9.115, 22.977], [9.261, 1.365, 24.737], [5.921, 2.51, 21.056], [2.262, 7.995, 23.271], [0.752, 0.476, 19.781], [0.512, 0.08, 24.364], [2.373, 7.796, 21.161], [3.81, 5.529, 20.814], [0.418, 8.993, 19.435], [5.76, 9.423, 24.803], [-0.048, 0.372, 17.787], [9.262, 4.176, 24.796], [3.82, 9.164, 18.436], [3.324, 0.201, 17.143], [10.28, 7.475, 15.906], [0.501, 7.03, 20.4], [5.762, 1.363, 24.736], [7.512, 3.863, 22.978], [5.758, 6.614, 24.744], [1.235, 7.007, 18.38], [2.782, 5.196, 15.265], [6.046, 3.543, 17.428], [7.905, 6.269, 16.534], [2.413, 3.724, 14.911], [1.174, 2.103, 13.609], [4.415, 9.852, 15.547], [6.737, 4.091, 13.409], [8.548, 5.794, 17.841], [6.051, 2.517, 15.165], [8.507, 7.844, 15.395], [8.578, 2.772, 14.548], [0.032, 8.689, 17.534], [9.155, 7.813, 21.169], [1.816, 5.287, 20.583], [0.21, 2.516, 19.146], [7.197, 2.768, 14.081], [4.057, 5.462, 14.418], [2.44, 1.335, 15.62], [6.625, 8.621, 15.509], [8.759, 9.085, 16.864], [6.846, 1.618, 13.06], [5.129, 8.543, 15.382], [9.276, 7.01, 18.48], [4.535, 7.465, 16.277], [1.522, 2.397, 15.103], [1.85, 9.085, 16.866], [6.247, 2.201, 16.731]]}, "run_times": ["melt and quench of 2 cells with the learned potential PET-MAD, 64 runs (172 atoms): 2,113 to 5,304 s each on 4 vCPUs (AMD EPYC, Intel Xeon).", "r²SCAN relaxation, 128 runs (172 atoms): 117 to 1,075 s each on 16 vCPUs (AMD EPYC, Intel Xeon).", "HSE06 single point, 4 runs (172 atoms): 440 to 732 s each on 16 vCPUs (AMD EPYC, Intel Xeon)."]}